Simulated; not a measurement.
{"formula": "BaRuZn2Ga", "space_group": "P4/mmm", "property": "surface energy and work function", "of": {"face": "(1 0 0)", "terminations": ["BaZn, with RuZnGa at 2.45 Å beneath it as cut", "RuZnGa, with BaZn at 2.45 Å beneath it as cut"]}, "method": {"name": "r²SCAN on a slab", "program": "dft", "known_error": "In our r²SCAN tests, work functions were 0.2 eV too low on average and up to 0.7 (37 faces of 16 crystals), and five elements' mean surface energies within 21% of measurement; compounds' are untested."}, "notes": ["The surface stress is rough: in our test on one face of a metal, it went from 0.8 to 1.9 N/m with the mesh and the thickness.", "The cut breaks 8.5 Ba–Ga (3.47 Å), 8.5 Ba–Zn (3.42 Å) and 4.3 Ru–Zn (2.45 Å) bonds per nm², for the two new faces together.", "The slab's two sides differ, so its energy and stress are their means, and any pair of numbers is in the order of the terminations.", "The slab is bare and stoichiometric. A learned potential (PET-OMat) chose its cut and starting positions, from which r²SCAN relaxed it, with its middle held. A reconstruction may have been missed, and no other thickness was tried."], "structure": {"cell": {"a": 4.905, "c": 4.776}, "sites": [["Ba", "1a", 0, 0, 0], ["Ru", "1d", 0.5, 0.5, 0.5], ["Zn", "2e", 0, 0.5, 0.5], ["Ga", "1c", 0.5, 0.5, 0]], "relaxed_in": "r²SCAN", "starting_structure": "a calculated one from the Open Quantum Materials Database", "slab": {"atoms": 15, "thickness_A": 14.7, "surface_cell": {"a": 4.78, "b": 4.91, "gamma": 90.0}}}, "values": {"mean_surface_energy_J_per_m2": 1.1, "work_function_eV": [3.1, 4.47], "mean_tensile_surface_stress_averaged_over_directions_N_per_m": 1.0, "outer_atoms_move_out_from_slab_middle_A": [{"Ba": 0.0, "Zn": -0.07}, {"Ru": -0.11, "Zn": 0.26, "Ga": 0.26}]}, "ground_state": {"method": "r²SCAN", "program": "dft", "energy_above_hull_meV_per_atom": 0, "magnetic_order": "none"}, "notes_on_the_results": {"notes": ["Another cut of this face gives 1.08 J/m²."]}, "run_times": {"this_property": ["The learned potential PET-OMat, first guess at the structure, which DFT may not use (5 atoms): 13 s on 4 vCPUs (AMD EPYC).", "The learned potential PET-OMat, screening and relaxations of candidate slabs, 3 runs (at most 112 atoms): from 51 s (1 face) to 3.2 min (12 faces) on 16 vCPUs, summing to 4.9 min.", "r²SCAN relaxation in a fixed cell, 6 runs (cell with vacuum): from 14 s (15 atoms, 64 k-points, 4 steps) to 2.1 min (40 atoms, 24 k-points, 6 steps) on 16 vCPUs, summing to 4.9 min.", "r²SCAN single point, 8 runs: from 9 s (10 atoms, 896 k-points) to 86 s (30 atoms, 64 k-points, cell with vacuum) on 16 vCPUs, summing to 5.5 min.", "r²SCAN single point, 4 runs: from 13 s (5 atoms, 2,016 k-points) to 31 s (15 atoms, 144 k-points, cell with vacuum) on 4 vCPUs (AMD EPYC), summing to 86 s.", "Together these used 4.2 vCPU-hours.", "These runs were for 6 cuts of its faces together."]}}